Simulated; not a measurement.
{"formula": "CaNiSc4O8", "space_group": "R3m", "property": "refractive index and optical absorption", "method": {"name": "r²SCAN+U by independent particles, moved to HSE06's gap, without excitons, local fields, phonons or spin–orbit coupling", "program": "dft", "known_error": "We have no test on magnets, and in our tests on 54 other crystals with direct gaps over 1.2 eV, it missed the refractive index measured below the gap by 3% on average."}, "notes": ["In a magnet one shift for all transitions is crude, and those within an ion's own shell, which colour many such crystals, are missing.", "The onsets share the error of HSE06's gap. In our tests on 44 magnetic insulators of 3d metals, HSE06 missed the measured gap, mostly an edge of absorption, by 0.7 eV on average, and was usually too wide.", "The remaining notes are on the crystal's structure and ground state.", "In our tests on oxides of divalent Mn or Ni, the gap in r²SCAN with a U was mostly too narrow, by up to 1.8 eV.", "r²SCAN+U can choose the wrong magnetic order, or give one to a crystal that really has none."], "structure": {"cell": {"a": 6.331, "c": 15.156}, "sites": [["Ca", "3a", 0, 0, 0], ["Ni", "3a", 0, 0, 0.3758], ["Sc", "3a", 0, 0, 0.7541], ["Sc", "9b", 0.1633, 0.8367, 0.2119], ["O", "3a", 0, 0, 0.1429], ["O", "3a", 0, 0, 0.6202], ["O", "9b", 0.159, 0.841, 0.4647], ["O", "9b", 0.188, 0.812, 0.9546]], "relaxed_in": "r²SCAN+U (U = 2.4 eV on Ni)", "starting_structure": "a calculated one from the Alexandria database"}, "values": {"refractive_index_at_long_wavelengths": 1.93, "electronic_permittivity": 3.73, "refractive_index_at_589_nm": 1.97, "refractive_index_at_589_nm_by_polarisation": {"across c": 1.98, "along c": 1.95}, "birefringence_at_long_wavelengths": 0.028, "birefringence_at_589_nm": 0.029, "abbe_number": 38, "onset_of_direct_absorption_at_1_per_μm_eV": 5.43, "onset_above_band_gap_eV": 0.11, "onset_of_direct_absorption_at_10_per_μm_eV": 5.48, "direct_absorption_at_589_nm_per_μm": 0, "efficiency_of_an_ideal_solar_cell_0.5_μm_thick_by_direct_absorption_percent": 0.0}, "ground_state": {"method": "r²SCAN+U", "program": "dft", "energy_above_hull_meV_per_atom": 83, "magnetic_order": "antiferromagnetic"}, "notes_on_the_results": {"notes": ["Every transition is moved up by 1.19 eV, which makes the least direct gap 5.38 eV, as in HSE06. The band gap in HSE06 is 5.32 eV, and without phonons nothing is absorbed between the two.", "The transition across r²SCAN+U's least direct gap is forbidden or nearly so: its Kane energy 2|p|²/m is under 0.01 eV. The first transition at that point whose mean Kane energy is 1 eV or more lies 1.01 eV higher. But absorption is strong just above that gap, so the transition across the least direct gap doesn't describe the edge.", "The polarisations' onsets lie close together: their spread, from where one reaches 1 per μm to where all do, is 0.05 eV.", "Up to 12 eV, the mean ε₂, smoothed by 0.1 eV, has peaks of 0.68 at 5.5 eV, 5.7 at 8.6 eV and 6.1 at 10.4 eV."]}, "run_times": {"this_property": ["HSE06 single point with band energies (28 atoms, 25 k-points, bands at 5 k-points, spin-polarised): 1.7 min on 16 vCPUs (AMD EPYC).", "r²SCAN+U single point with independent-particle optics (28 atoms, 108 k-points, 258 bands, k·p interpolation between the k-points, spin-polarised): 81 s on 16 vCPUs (AMD EPYC).", "r²SCAN+U single point with independent-particle optics (28 atoms, 108 k-points, 1 k-point for the optics, 107 empty bands, spin-polarised): 41 s on 16 vCPUs (AMD EPYC).", "Together these used 59 vCPU-minutes."]}}